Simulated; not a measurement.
{"formula": "NiTeS", "space_group": "P3m1", "property": "plasma frequency and Fermi velocity", "method": {"name": "r²SCAN+rVV10", "program": "The DFT code and BoltzTraP2 26.3.1", "known_error": "In our tests on 28 metals, its plasma frequencies missed the measured ones by 13% in the median and were mostly too high, most of all in the magnets Fe and FeSn, at 1.7 and 2.6 times the measured."}, "notes": ["BoltzTraP2 interpolated the bands from 394 irreducible k-points. The sums over the Fermi surface are at 300 K, without spin–orbit coupling. The plasma frequency is Drude's, unscreened. All electrons are taken to have one mean free path λ, which isn't calculated. Correlations that make electrons heavier are left out."], "structure": {"cell": {"a": 3.608, "c": 4.936}, "sites": [["Ni", "1a", 0, 0, 0], ["Te", "1b", "1/3", "2/3", 0.2869], ["S", "1c", "2/3", "1/3", 0.7875]], "relaxed_in": "r²SCAN+rVV10", "starting_structure": "a calculated one from the Alexandria database"}, "values": {"plasma_frequency_eV": 4.32, "rms_fermi_velocity_1e5_m_per_s": 5.9, "resistivity_times_mean_free_path_1e-16_ohm_m2": 16.5, "lowest_plasma_frequency_eV": 4.25, "highest_plasma_frequency_eV": 4.36, "resistivity_times_mean_free_path_along_best_axis_1e-16_ohm_m2": 16.1, "resistivity_times_mean_free_path_along_worst_axis_1e-16_ohm_m2": 16.7}, "ground_state": {"method": "r²SCAN+rVV10", "program": "dft", "energy_above_hull_meV_per_atom": 80, "magnetic_order": "none"}, "notes_on_the_results": {"notes": ["The plasma frequency is 4.36 eV in the ab plane and 4.25 along c, with a root mean square of 4.32. On their own k-mesh, these sums have 0.38 states per eV and atom at the Fermi level.", "The resistivity times λ is 16.7 × 10⁻¹⁶ Ω m² in the ab plane and 16.1 along c, with a harmonic mean of 16.5."]}, "run_times": {"this_property": ["r²SCAN+rVV10 single point with band energies, 3 runs (3 atoms, 972 k-points): from 19 s (bands at 320 k-points) to 31 s (bands at 394 k-points) on 4 vCPUs (Intel Xeon), summing to 71 s.", "BoltzTraP2, band interpolation and Boltzmann transport, 2 runs (3 atoms, 5 bands): 11 s (394 irreducible k-points) and 14 s (182 irreducible k-points) on 4 vCPUs (AMD EPYC).", "Together these used 6.4 vCPU-minutes."]}}